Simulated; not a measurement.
{"formula": "IrSF", "space_group": "R3m", "property": "band gap under pressure", "method": {"name": "r²SCAN+rVV10, from cells of slightly less and more volume with the shape and atoms relaxed, at 0 K", "program": "dft", "known_error": "In our tests of r²SCAN on nine mostly stiff crystals without moments, the gap's dE/d ln V was on average 1.0 eV from the measured one and its dE/dP 7 meV per GPa, though a soft crystal's error per GPa can be many times that."}, "notes": ["Its molecules, chains or layers are only weakly bound to one another, so the modulus, and any slope per GPa, is rough.", "The slopes leave out spin–orbit coupling, which can change them.", "The remaining notes are on the crystal's structure and ground state.", "In our tests on compounds of Rh, Ir, Pd, Pt or Au with oxygen or a halogen, the gap in r²SCAN+rVV10 was typically 30 to 50% narrower than HSE06's, which may itself be too wide.", "With spin–orbit coupling a gap in r²SCAN+rVV10 is usually too narrow, so it needn't be nearer the real one than the gap without."], "caution": "Some of these results are doubtful; see the notes after them.", "structure": {"cell": {"a": 3.341, "c": 14.657}, "sites": [["Ir", "3a", 0, 0, 0], ["S", "3a", 0, 0, 0.2557], ["F", "3a", 0, 0, 0.7481]], "relaxed_in": "r²SCAN+rVV10", "starting_structure": "a calculated one from the Alexandria database"}, "values": {"gap_slope_with_pressure_meV_per_GPa": -81.9, "gap_slope_with_log_volume_eV": 3.63, "least_direct_gap_slope_with_log_volume_eV": 0.22, "hydrostatic_bulk_modulus_GPa": 44.3}, "ground_state": {"method": "r²SCAN+rVV10", "program": "dft", "energy_above_hull_meV_per_atom": 31, "band_gap_eV": 1.47, "band_gap_with_spin_orbit_eV": 1.16, "magnetic_order": "none"}, "notes_on_the_results": {"notes": ["With 2% less and more volume (steps of 0.02 in ln V), and the shape and atoms relaxed, the pressure changes by +0.99 and −0.78 GPa, which is a bulk modulus of 44.3 GPa. Each 1% of volume changes a by 0.08% and c by 0.85%.", "The r²SCAN+rVV10 gap changes by −76 meV when squeezed and by +69 meV when stretched, so dE/d ln V is 3.63 eV and dE/dP is −81.9 meV per GPa.", "The least direct gap changes by −4 meV when squeezed and by +5 meV when stretched, so its dE/d ln V is 0.22 eV and its dE/dP is −4.9 meV per GPa.", "A slope of under 1 eV in the volume is within the method's error, so even its sign is unsure."]}, "run_times": {"this_property": ["r²SCAN+rVV10 relaxation in a fixed cell, 5 runs (3 atoms, 864 k-points): from 8 s (1 step) to 15 s (4 steps) on 4 vCPUs (AMD EPYC), summing to 60 s.", "r²SCAN+rVV10 single point with band energies, 3 runs (3 atoms, 196 k-points, bands at 51 k-points): 5 to 6 s each on 4 vCPUs (AMD EPYC), summing to 17 s.", "Together these used 5.1 vCPU-minutes."]}}